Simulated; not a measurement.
{"formula": "Zr2TaPt", "space_group": "P4/mmm", "property": "electric field gradients and quadrupole couplings", "method": {"name": "r²SCAN", "program": "dft", "known_error": "These runs use's own PAW data, which differ from the ground state's."}, "notes": ["The gradients are for atoms at rest. Vzz is the tensor's principal value of largest size. A coupling is the size of eQVzz/h, for the isotope's tabulated quadrupole moment Q (Stone, IAEA, INDC(NDS)-0833, 2021).", "Spin–orbit coupling is left out, which can move the gradients at and beside Ta and Pt. In our tests it moved some heavy elements' by next to nothing, and Bi's in Bi₂Se₃ by over half.", "We haven't compared a gradient at Pt with measurement, so the known error doesn't cover it."], "caution": "Some of these results are doubtful; see the notes after them.", "values": {"sites": {"Zr": {"Vzz_1e21_V_per_m2": 2.33, "asymmetry": 0.0, "isotope": "91Zr", "quadrupole_coupling_size_MHz": 9.91, "highest_NQR_line_MHz": 2.97}, "Ta": {"Vzz_1e21_V_per_m2": 25.1, "asymmetry": 0.0, "isotope": "181Ta", "quadrupole_coupling_size_MHz": 1925, "highest_NQR_line_MHz": 413}, "Pt": {"Vzz_1e21_V_per_m2": -28.6, "asymmetry": 0.0, "Vzz_axis": "along c"}}}, "structure": {"cell": {"a": 3.367, "c": 6.799}, "sites": [["Zr", "2g", 0, 0, 0.2566], ["Ta", "1c", 0.5, 0.5, 0], ["Pt", "1d", 0.5, 0.5, 0.5]], "relaxed_in": "r²SCAN", "starting_structure": "a calculated one from the Alexandria database"}, "ground_state": {"method": "r²SCAN", "program": "dft", "energy_above_hull_meV_per_atom": 102, "magnetic_order": "none"}, "notes_on_the_results": {"notes": ["By Löwdin's projections in the DFT code, Pt's d orbitals hold 8.95 electrons, and dxy + dx²−y² − (dxz + dyz)/2 − dz² is +0.06, with z along the axis of Vzz. These counts move charge from anions to cations, so they compare only between sites with like neighbours, and to about 0.03 electron. A positive imbalance makes Vzz more positive, but uneven p orbitals, which aren't counted, often outweigh it.", "The gradient at Pt is what is left of large parts that cancel.", "At Zr and Ta, a coarser mesh of k-points may change the gradient by up to a quarter, or by 0.04 × 10²¹ V/m² where it is small."]}, "run_times": {"this_property": ["r²SCAN single point with electric field gradients (4 atoms, 12,672 k-points): 83 s on 4 vCPUs (Intel Xeon).", "r²SCAN single point with electric field gradients on a coarser k-mesh as a check (4 atoms, 5,202 k-points): 88 s on 4 vCPUs (Intel Xeon).", "r²SCAN single point (4 atoms, 2,700 k-points): 14 s on 4 vCPUs (Intel Xeon).", "Together these used 12 vCPU-minutes."]}}